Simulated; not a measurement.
{"material": "amorphous Al₅₄Y₄₆ oxynitride with 12% N", "nominal_atomic_percent": {"Al": 22.36, "N": 7.03, "O": 51.56, "Y": 19.05}, "how_its_cells_were_made": "The learned potential PET-MAD-S 1.6 cooled 6 melts of about 99 atoms (starting temperature 3600 to 4000 K) at 79 to 88 K/ps, with its pressure corrected to DFT's, to 45% of their starting temperature, and then to 300 K in a few ps. VASP, in r²SCAN+rVV10 without spin, then relaxed each glass's atoms and volume at 0 K. Springs kept the hot anions from pairing. So fast a quench leaves more disorder than a real glass has, and the composition may really crystallise or unmix.", "cell": "Number 2 of 6. One cell's values scatter about the glass's.", "atoms_in_the_cell": {"Al": 22, "N": 7, "O": 51, "Y": 19}, "structure": {"method": "A learned potential's quench, last relaxed in r²SCAN+rVV10 by our DFT code.", "cubic_cell_side_angstrom": 10.894, "positions_angstrom": {"Al": [[2.21, 9.44, 7.83], [2.35, 7.75, 10.67], [1.07, 10.89, 5.58], [3.27, 4.75, 0.94], [6.69, 4.35, 1.17], [8.77, 4.45, 6.56], [5.82, 8.61, 4.85], [0.31, 3.69, 7.87], [7.65, 1.25, 1.78], [2.93, 10.5, 0.02], [3.87, 4.05, 3.21], [5.66, 6.21, 3.15], [0.24, 9.62, 0.89], [8.53, 7.92, 6.93], [5.12, 0.94, 8.83], [4.04, 6.1, 5.49], [5.4, 8.99, 7.82], [9.76, 3.33, 1.74], [2.56, 1.37, 8.09], [7.63, 9.03, 1.88], [10.76, 7.92, 9.22], [6.31, 0.35, 3.76]], "N": [[10.4, 3.63, 6.28], [6.92, 5.26, 10.4], [4.88, 4.13, 1.61], [4.88, 4.98, 4.33], [3.0, 6.03, 10.59], [1.48, 8.35, 1.21], [8.01, 2.96, 1.23]], "O": [[2.52, 3.2, 0.58], [9.06, 7.95, 2.3], [1.16, 5.14, 8.36], [5.02, 7.45, 8.69], [3.61, 0.81, 9.79], [10.57, 6.54, 10.27], [10.82, 2.44, 0.65], [1.24, 8.07, 3.89], [1.43, 2.58, 8.71], [1.93, 1.32, 6.38], [10.73, 5.79, 4.28], [7.1, 9.54, 3.49], [1.53, 10.84, 8.56], [10.21, 8.0, 7.6], [10.17, 9.27, 10.28], [8.34, 6.14, 6.63], [5.94, 1.05, 2.16], [10.13, 5.04, 1.45], [7.86, 7.92, 8.65], [10.28, 0.31, 5.32], [5.92, 1.65, 4.97], [3.33, 0.24, 1.63], [8.76, 0.94, 9.28], [4.19, 7.78, 5.04], [6.61, 7.14, 4.3], [4.28, 1.73, 7.46], [2.95, 2.72, 3.9], [7.18, 5.67, 2.27], [10.69, 10.57, 2.29], [7.97, 4.07, 4.98], [3.86, 9.69, 7.39], [8.05, 10.57, 1.06], [2.33, 5.8, 5.92], [4.68, 7.37, 2.22], [1.73, 8.02, 8.91], [5.94, 2.01, 9.94], [6.6, 8.7, 6.49], [1.38, 9.33, 6.31], [10.0, 3.56, 9.17], [4.91, 10.16, 4.33], [9.25, 8.14, 5.25], [1.23, 0.08, 0.23], [10.63, 2.86, 3.29], [4.82, 5.36, 7.01], [8.13, 0.91, 3.5], [3.68, 8.94, 10.62], [7.42, 3.84, 7.59], [6.06, 10.35, 8.76], [7.08, 8.24, 0.44], [2.06, 0.01, 4.09], [2.42, 5.07, 2.59]], "Y": [[3.79, 0.97, 5.25], [1.36, 1.32, 2.19], [6.69, 6.01, 8.28], [9.45, 9.82, 3.86], [8.53, 6.26, 4.09], [3.06, 9.02, 3.2], [8.64, 6.52, 0.41], [0.71, 6.63, 2.38], [3.06, 6.03, 8.26], [5.94, 3.62, 5.85], [7.97, 9.89, 9.8], [9.27, 2.18, 4.83], [10.85, 1.16, 9.69], [7.9, 2.95, 9.63], [0.7, 4.44, 10.49], [4.51, 1.97, 0.75], [1.15, 4.12, 4.71], [5.18, 7.25, 0.1], [0.55, 7.36, 5.78]]}}, "density": {"method": "The volume that VASP's r²SCAN+rVV10 gave after the learned potential's quench.", "known_error": "It was 4% from the measured density (root mean square) in 45 oxide glasses and dense films.", "g_per_cm3": 4.11}, "thermal_conductivity": {"method": "Calculated by the harmonic theory of Allen and Feldman, in r²SCAN+rVV10 without spin, by our plane-wave PAW DFT code. That relaxed the cell's atoms again at its volume, to 0.003 eV/Å, and found its force constants by perturbation theory, at 500 eV and Γ. They were interpolated to 4×4×4 wavevectors, with the long-ranged forces of the Born charges. A mode's diffusivity sums its couplings to the others by the heat flux, and we gave that sum's delta function a Gaussian's standard deviation of 1.3 meV, which is four spacings of the lower half of the modes. The modes have Bose–Einstein statistics, and the structure is frozen at every temperature. Anharmonicity, the long free paths of sound waves, any electrons' heat and a film's interfaces are left out.", "known_error": "It usually reads low, and it failed its check on films. For about 55 bulk oxide glasses at room temperature, it gave a median 0.8 of the measured value, and 0.65 to 1.1 for eight in ten. About a quarter of those were measured as diffusivities, which we multiplied by our own heat capacities. For 19 oxide and nitride films the median was 0.8 too, but that range was 0.5 to 1.6, and it predicted the changes between one laboratory's films no better than assuming none. In–Zn and In–Ga–Zn oxides read 0.45 to 0.75, and no oxide of Hf or Zr could be checked. Other temperatures are nearly unchecked, and the cold values can be much lower still, as Si₃N₄'s was at 100 K.", "at_300_k_w_per_m_k": 0.902, "along_x_y_and_z_at_300_k_w_per_m_k": [0.91, 0.936, 0.859], "by_temperature_w_per_m_k": {"100 K": 0.437, "150 K": 0.616, "200 K": 0.744, "250 K": 0.836, "300 K": 0.902, "400 K": 0.985, "500 K": 1.03, "600 K": 1.06}}, "dielectric_response": {"method": "Perturbation theory in r²SCAN+rVV10 by our DFT code, on a shifted 2×2×2 mesh, with the ions' part from the harmonic modes at Γ. One soft mode can dominate that part in a cell.", "known_error": "These weren't themselves checked against measurements. In 356 oxide cells both constants were a median 2% above those of a method in VASP, whose static constant erred by about 25% against measured oxides. That one was 1.6 to 1.8 times too high for five of nine films with much La or Zr, and only 0.4 to 0.6 of the four highest measured constants, those of Nb₂O₅, SrTa₂O₆, LaLuO₃ and a bismuth borate.", "electronic_dielectric_constant": 3.52, "static_dielectric_constant": 12.6, "mean_born_charges_e": {"Al": 2.64, "N": -2.47, "O": -2.15, "Y": 3.63}}, "run_times": ["r²SCAN+rVV10 relaxation, perturbation theory with a field and Allen–Feldman sums in our DFT code (99 atoms): 454 s on 16 vCPUs (AMD EPYC)."]}